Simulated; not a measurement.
{"property": "capture of carriers at a defect's level", "host": "rutile SnO₂", "formula": "SnO2", "space_group": "P4_2/mnm", "defect": "a vacancy of Sn", "symbol": "v_Sn", "level": "(-1/-2)", "method": "Every value is calculated by DFT, and not measured, in our plane-wave PAW DFT code. Each is under its method's name: the screened hybrid HSE06; DD-r²SCAN, which is r²SCAN with a share of 1/ε∞ = 0.243 of unscreened exact exchange; the middle-range hybrid HISS; or plain r²SCAN, whose gap is too narrow. The cell has 120 sites, on r²SCAN's lattice, with one mean-value k-point and smooth cutoffs centred on 510 eV (HSE06 and HISS) and 540 eV (DD-r²SCAN and r²SCAN). Each charge's start came from a search of many sites, shapes and spins in r²SCAN and HSE06, on an earlier build. HSE06 relaxed those starts. To find two states that a downhill path joins, one charge's structure is then given the other charge and relaxed. Each method relaxed both states at those spins, and followed each along the line through the minima, with closed shells kept unpolarised. Lower electronic states were searched for at both minima's structures, and not at the other points. The points take a looser SCF tolerance than the default, which moved a test's energy by under 0.2 meV. Where the carrier leaves its orbital on the defect, the difference of the two curves is extended as a straight line. Levels have Kumagai and Oba's correction (Phys. Rev. B 89, 195205), and count from that method's own band edges. The ions beyond the cell are added, as a second vibration that a point charge displaces, to the relaxation energies, Huang–Rhys factors, light, barriers and cross-sections. Cross-sections follow Alkauskas, Yan and Van de Walle (Phys. Rev. B 90, 075202), on each method's anharmonic curves. All take HSE06's electron–phonon coupling with the bands within 26 meV of the edge, uncorrected for the cell's charge, and a point charge's Sommerfeld factor at HSE06's harmonic mean mass. That analysis is by our own code. There is no spin–orbit coupling, dispersion term, vibrational entropy or narrowing of the gap by vibrations.", "lab_check": {"result": "This kind missed most of the marks that were set before it was compared with measurements. Only its levels passed. The figures are HSE06's, mostly for Si, Ge and GaN, and no gate oxide or silicon nitride was checked.", "levels": "Passed in HSE06 and DD-r²SCAN, and missed in the other two. 55 of 57 were found, and missed by 0.13 eV on average (10% of the gap), and by up to 0.67. DD-r²SCAN's missed by 0.13, HISS's by 0.18 and r²SCAN's by 0.28. Differences within a host missed by 0.14 eV, which is 90% of their mean size, though those over 0.2 eV had the right sign in 93% of pairs. The only three in oxides (Ga₂O₃ and ZnO) were all about 0.4 eV too shallow (34 to 71% of their depth). HSE06's gaps of GaN and AlN are 8% too narrow, and the other hybrids' 5 to 16% too wide. Oxides' gaps may be further off.", "relaxation_energies": "Missed. 20 were too large by 0.17 eV on average (53% of the measured mean), as an offset and not a factor, and the other hybrids' were larger still. In GaN about 0.07 eV of that comes from how the measured ones are defined. Changes within a host were good to 28%, and those over 0.1 eV had the right sign in 96% of pairs. Ten phonon energies were 37% too low, largely as they leave out the ions beyond the cell.", "light": "Missed. All 16 energies were too low, by 0.45 eV on average (17%; DD-r²SCAN's missed by 12% and HISS's by 11%) and by up to 1.3 in ZnO, though changes over 0.2 eV within a host all had the right sign. Ten widths in GaN were within 11% on average, but their order was unreliable.", "cross_sections": "Missed badly. 30 of 44 got a value. The 16 that release under three times their relaxation energy were off by a median factor of 10, and by up to 10⁵. The other 14 were off by a median factor of about 6,000, and by up to 10¹⁰ or more, nearly all too low, as were all 7 at attractive centres.", "barriers": "Missed. The cross-sections' own had a value for only 11, which missed by 0.02 eV on average, or as much as their size. Of the 16 classical barriers on the curves, 8 were under 0.1 eV, and the rest were 0.12 to 2.3 eV. So a high barrier or a small cross-section here doesn't show that the real capture is slow."}, "known_error": "A random sample, of 69 levels of 25 defects, was repeated in HSE06 in a cell about twice as large, at one k-point. In gaps over 2 eV the levels moved by 0.3% of the gap on average, the relaxation energies by 1.5% of their mean and the barriers by 5% of theirs. In narrower gaps those were 1.3%, 7% and 27%, the last mostly in a few cases. Cross-sections typically moved under twofold, but at worst by over 10⁵ (in Ge). By the later, fuller set of those repeats, about one in nine distances between the minima, and one in seven Huang–Rhys factors, moved by 10% or more. Searching 26 crossings in all coordinates changed their barriers by about 20% of their mean, and lowered 5 by over 0.1 eV. In a small cell, VASP's HSE06 repeated 172 sums of the two relaxation energies to 0.3% of their mean in the wider gaps, and to 0.5% in the narrower. In one more it ended in another electronic state, and was 55% higher. A barrier that rests on an extended curve is rough. Searching 61 defects again, with three times the random moves, found a lower state at 7 of their 183 stable charges (4%).", "definitions": "Q is the mass-weighted distance along the straight line from the higher charge's minimum (x = 0) to the lower's (x = 1). A charge's relaxation energy is its energy at the other's structure above its own minimum. Its phonon energy is from the cell's curvature along Q about that minimum, and its Huang–Rhys factor counts the phonons in its relaxation. A barrier on the curves is the least classical energy at which the two states meet, with the carrier at its band's edge. Tunnelling or a crossing off the line can make a real activation energy far lower, and a repulsive centre's field adds to it. Marcus's is (released − λ)²/4λ, for the mean relaxation energy λ, where the two are within twofold. A capture is inverted if it releases more than the final charge's relaxation energy. Light's energies are vertical ones, between the level and that band's edge. They're given where they lie in the gap and both charges keep the carrier on the defect, and don't show that it glows. A width is at half height, for a Gaussian. It takes one vibration along the line for all those in the cell, and so is narrower than they would give wherever soft and stiff ones both take part. A cross-section is for direct capture by many phonons alone, into one final structure, and is the coefficient over √(3kT/m), with the density-of-states mass. It leaves out capture through excited or hydrogen-like states, other vibrations, Auger capture and light, so a real one can be far larger. The carrier is taken to be in its band, though many oxides trap holes by themselves. A host's atom between the sites, with an empty site beside it, has sometimes just swung aside by about 1 Å, with its bonds whole. A small v is a vacancy.", "notes_with_values_in_HSE06_unless_they_name_another_method": ["Some of these results are doubtful; see the notes after them."], "band_gap_eV": {"HSE06": 2.86, "DD-r²SCAN": 3.99, "HISS": 4.05, "r²SCAN": 1.78}, "level_above_valence_band_eV": {"HSE06": 1.65, "DD-r²SCAN": 2.34, "HISS": 2.35, "r²SCAN": 0.86}, "distance_between_the_minima_u½Å": {"HSE06": 2.79, "DD-r²SCAN": 2.86, "HISS": 2.9, "r²SCAN": 1.0}, "longest_move_of_an_atom_Å": {"HSE06": 0.15, "DD-r²SCAN": 0.15, "HISS": 0.16, "r²SCAN": 0.05}, "part_of_each_relaxation_energy_from_ions_beyond_the_cell_eV": 0.28, "states": [{"charge": -1, "net_spin_μB": 1, "structure_in_HSE06": "A 6-fold site of Sn is empty.", "relaxation_energy_eV": {"HSE06": 0.91, "DD-r²SCAN": 1.15, "HISS": 1.35, "r²SCAN": 0.45}, "phonon_energy_meV": {"HSE06": 29, "DD-r²SCAN": 30, "HISS": 31, "r²SCAN": 38}, "Huang_Rhys_factor": {"HSE06": 25.0, "DD-r²SCAN": 32.0, "HISS": 38.0, "r²SCAN": 8.0}}, {"charge": -2, "net_spin_μB": 2, "structure_in_HSE06": "A 6-fold site of Sn is empty.", "relaxation_energy_eV": {"HSE06": 1.23, "DD-r²SCAN": 1.34, "HISS": 1.42, "r²SCAN": 0.47}, "phonon_energy_meV": {"HSE06": 35, "DD-r²SCAN": 36, "HISS": 37, "r²SCAN": 41}, "Huang_Rhys_factor": {"HSE06": 31.0, "DD-r²SCAN": 33.0, "HISS": 35.0, "r²SCAN": 8.3}}], "electron_capture": {"reaction": "v_Sn(-1) + e⁻ → v_Sn(-2)", "centre": "repulsive", "energy_released_eV": {"HSE06": 1.21, "DD-r²SCAN": 1.65, "HISS": 1.7, "r²SCAN": 0.91}, "barrier_rests_on_an_extended_curve_in": "DD-r²SCAN", "barrier_on_the_curves_eV": {"HSE06": 0.0, "DD-r²SCAN": 0.02, "HISS": 0.01}, "Marcus's_barrier_eV": {"HSE06": 0.0, "DD-r²SCAN": 0.03, "HISS": 0.02, "r²SCAN": 0.11}, "emitted_light_eV": {"DD-r²SCAN": 0.3, "HISS": 0.28, "r²SCAN": 0.44}, "absorbed_light_that_frees_the_carrier_eV": {"HSE06": 2.12, "DD-r²SCAN": 2.8, "HISS": 3.05, "r²SCAN": 1.36}, "no_cross_section": "No usable electron–phonon coupling was obtained."}, "hole_capture": {"reaction": "v_Sn(-2) + h⁺ → v_Sn(-1)", "centre": "attractive", "energy_released_eV": {"HSE06": 1.65, "DD-r²SCAN": 2.34, "HISS": 2.35, "r²SCAN": 0.86}, "barrier_rests_on_an_extended_curve_in": "HSE06, DD-r²SCAN, HISS and r²SCAN", "Marcus's_barrier_eV": {"HSE06": 0.08, "DD-r²SCAN": 0.24, "HISS": 0.17, "r²SCAN": 0.09}, "emitted_light_eV": {"HSE06": 0.74, "DD-r²SCAN": 1.19, "HISS": 1.0, "r²SCAN": 0.42}, "its_width_at_0_K_eV": {"HISS": 0.55}, "absorbed_light_that_frees_the_carrier_eV": {"DD-r²SCAN": 3.68, "HISS": 3.77, "r²SCAN": 1.34}, "doubts_on_the_cross_section": "The coupling along the line is very weak, as it is where symmetry forbids it, so other vibrations, or a band just past the edge, may carry the capture. An attractive centre often captures much faster through its hydrogen-like states.", "direct_multiphonon_cross_section_at_300_K_cm²": {"HSE06": 4.1e-16, "DD-r²SCAN": 1e-17, "HISS": 3.6e-17, "r²SCAN": 2e-16}, "its_range_among_the_hybrids_in_decades": 1.6, "in_HSE06": {"coupling_eV_per_u½Å": 0.0036, "coupling_taken_at": "v_Sn(-1)", "Sommerfeld_factor_at_300_K": 34.0, "coefficient_at_300_K_cm³_per_s": 4.1e-09, "cross_section_cm²": {"150 K": 4.6e-16, "450 K": 4.7e-16}, "its_activation_energy_near_300_K_eV": 0.01}}, "agreement_between_methods": {"the_level_lies": {"in the gap's upper half": "HSE06, DD-r²SCAN and HISS", "in the gap's lower half": "r²SCAN"}, "the_lower_barrier_on_the_curves_is": {"the electron's": "HSE06, DD-r²SCAN and HISS", "neither, within 0.05 eV or both too high": "r²SCAN"}, "the_electron's_capture_is": {"not inverted": "HSE06", "inverted": "DD-r²SCAN, HISS and r²SCAN"}, "the_hole's_capture_is": {"inverted": "HSE06, DD-r²SCAN, HISS and r²SCAN"}, "range_of_λ_among_the_hybrids_as_percent_of_its_mean": 26}, "atoms_in_HSE06": {"orbital_that_takes_the_carrier": "By Löwdin's projections at x = 0.5 and one k-point, which can make like atoms differ, it has 79% on O3 (mostly p), and 1% on the half of the atoms that is furthest from the defect.", "bonds_and_near_distances_that_change_most_Å_from_-1_to_-2": ["O3–Sn2 2.110 → 1.939", "Sn1–O3 2.089 → 1.930", "O3–O1 2.974 → 3.071", "Sn1–O10 2.048 → 2.125", "O4–O3 4.343 → 4.418", "Sn2–O11 2.018 → 2.092", "O6–O3 3.426 → 3.495", "O7–Sn3 2.081 → 2.045", "O9–Sn2 2.056 → 2.090"], "shortest_distances_between_a_vacancy's_neighbours_Å": ["O–O 2.77 → 2.81 (2.61 in the perfect crystal)", "O–O 2.82 → 2.81 (2.61 in the perfect crystal)", "O–O 3.00 → 3.01 (2.92 in the perfect crystal)", "O–O 3.01 → 3.01 (2.92 in the perfect crystal)", "O–O 2.97 → 3.07 (2.92 in the perfect crystal)", "O–O 3.01 → 3.07 (2.92 in the perfect crystal)"], "columns": "atom | place at x = 0, in Å from the defect's middle | move to x = 1, in Å | moments at x = 0 and 1, in μB | Bader charges likewise", "nearest_atoms": ["O1 | -1.53 1.47 -0.04 | -0.01 -0.01 0.02 | 0.01 0.01 | -1.22 -1.23", "O2 | 1.58 -1.43 -0.01 | -0.03 -0.04 0.03 | -0.01 0.01 | -1.22 -1.23", "O3 | 0.92 1.00 -1.66 | 0.06 -0.01 -0.06 | -0.87 0.01 | -0.70 -1.27", "O4 | -0.97 -1.00 1.70 | 0.00 0.00 0.01 | 0.01 0.01 | -1.26 -1.27", "O5 | -0.86 -1.11 -1.73 | 0.02 -0.04 -0.04 | 0.87 0.86 | -0.70 -0.72", "O6 | 0.85 1.15 1.76 | -0.01 0.00 0.01 | 0.87 0.86 | -0.71 -0.72", "Sn1 | 0.01 0.00 -3.25 | 0.09 0.09 0.07 | 0.00 0.02 | 2.63 2.62", "O7 | 1.46 -1.42 -3.18 | 0.00 -0.04 -0.03 | 0.01 0.01 | -1.31 -1.32", "Sn2 | 2.46 2.44 -1.60 | -0.10 -0.09 -0.02 | -0.02 0.00 | 2.62 2.62", "O8 | 1.47 3.30 -3.19 | 0.04 0.07 -0.05 | -0.02 0.00 | -1.31 -1.33", "O9 | 3.32 1.46 -3.19 | 0.05 0.03 -0.04 | 0.00 0.00 | -1.32 -1.33", "O10 | -0.93 -0.93 -4.82 | 0.03 0.03 0.05 | 0.00 0.00 | -1.32 -1.32", "O11 | 3.90 3.85 -1.58 | -0.05 -0.04 0.00 | 0.00 0.00 | -1.32 -1.31", "Sn3 | 2.40 -2.36 -4.79 | -0.01 -0.02 0.00 | 0.00 0.00 | 2.63 2.62"]}, "curves_in_HSE06": {"columns": "x | Q in u½Å | the cell's energy in eV above its own minimum, of v_Sn(-1) | of v_Sn(-2). Brackets mark a point that the curve leaves out, as one charge's electrons are changing their state there or before it, and a dash one that wasn't obtained.", "points": ["-1.91 | -5.34 | 2.586 | (3.991)", "-1.38 | -3.84 | 1.386 | (2.757)", "-0.88 | -2.46 | 0.587 | (1.850)", "-0.41 | -1.16 | 0.135 | (1.298)", "0.00 | 0.00 | 0.000 | 0.947", "0.25 | 0.70 | 0.051 | 0.563", "0.50 | 1.40 | 0.202 | 0.263", "0.75 | 2.09 | 0.433 | 0.069", "1.00 | 2.79 | (0.631) | 0.000", "1.36 | 3.80 | (0.849) | 0.159", "1.69 | 4.72 | – | 0.623", "2.02 | 5.63 | – | 1.425", "2.34 | 6.53 | – | 2.629"]}, "host_crystal": {"primitive_cell_Å": ["0.0000 0.0000 3.2007", "4.7596 0.0000 0.0000", "0.0000 4.7596 0.0000"], "supercell_matrix": [[-2, 2, -1], [2, -1, -2], [-2, -2, 1]], "nearest_image_Å": 12.4, "means_over_directions_in_r²SCAN": {"optical_permittivity": 4.12, "static_permittivity": 11.2, "mean_longitudinal_optical_phonon_meV": 79}, "masses_of_one_band_and_valley_in_HSE06": {"electron": {"density_of_states": 0.23, "harmonic_mean": 0.23}, "hole": {"density_of_states": 1.4, "harmonic_mean": 1.4}}}, "notes_on_the_results": {"notes_with_values_in_HSE06_unless_they_name_another_method": ["This v_Sn(-1) lies 0.66 eV above the lowest that was found at that charge, and so is metastable. The level between the two charges' lowest states is at 2.31 eV from the valence band's edge.", "v_Sn(-1) has opposed moments, and may be a broken-symmetry stand-in for its true spin state.", "v_Sn(-2) is never the lowest charge (a negative U), by at least 0.06 eV: -1 and -3 are equal at 2.25 eV from the valence band's edge.", "In HSE06 and DD-r²SCAN the carrier changes its orbital on the defect between the minima. The curves keep to one orbital, so barriers beyond that change are less sure."]}, "run_times": ["HSE06 relaxation and search for lower electronic states in our DFT code, 4 runs (119 atoms): 21 to 44 s each on one H100.", "HSE06 in our DFT code: both charges' relaxations, the points of both curves, and the searches for lower electronic states (119 atoms): 253 s on one H100.", "HSE06 relaxation of the perfect supercell, and band edges in the primitive cell, in our DFT code (120 atoms): 16 s on one H200.", "HSE06 electron–phonon couplings with the band edges in our DFT code (119 atoms): 145 s on one H100.", "DD-r²SCAN in our DFT code: both charges' relaxations, the points of both curves, and the searches for lower electronic states (119 atoms): 346 s on one H100.", "DD-r²SCAN relaxation of the perfect supercell, and band edges in the primitive cell, in our DFT code (120 atoms): 12 s on one H200.", "HISS in our DFT code: both charges' relaxations, the points of both curves, and the searches for lower electronic states (119 atoms): 320 s on one H100.", "HISS relaxation of the perfect supercell, and band edges in the primitive cell, in our DFT code (120 atoms): 22 s on one H200.", "r²SCAN in our DFT code: both charges' relaxations, the points of both curves, and the searches for lower electronic states (119 atoms): 1,092 s on 32 vCPUs (AMD EPYC 9755).", "r²SCAN relaxation of the perfect supercell, and band edges in the primitive cell, in our DFT code (120 atoms): 14 s on 32 vCPUs (Intel Xeon)."]}